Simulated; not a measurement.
{"formula": "MoFe3Pt4", "space_group": "Pmma", "property": "band gap", "method": {"name": "HSE06, without phonons or spin–orbit coupling", "program": "dft", "known_error": "In our tests HSE06 closed several narrow gaps, of up to 0.3 eV, and an optical one of 0.75 eV. A zero can also be false where the real crystal has a lower symmetry."}, "notes": ["The remaining notes are on the crystal's structure and ground state.", "r²SCAN puts the magnetic metals Cr, Fe and Co too low in energy beside many of their compounds, so one that has been made can seem unstable, most of all where that element is among its competing phases.", "r²SCAN can give a metal moments that are too large, or that the real one lacks, and can choose the wrong order."], "structure": {"cell": {"a": 8.924, "b": 5.422, "c": 4.716}, "sites": [["Mo", "2a", 0, 0, 0], ["Fe", "2b", 0, 0.5, 0], ["Fe", "2e", 0.25, 0, 0.3359], ["Fe", "2f", 0.25, 0.5, 0.3424], ["Pt", "4h", 0, 0.2522, 0.5], ["Pt", "4k", 0.25, 0.2522, 0.85]], "relaxed_in": "r²SCAN", "starting_structure": "a calculated one from the Alexandria database"}, "values": {"band_gap_eV": 0.0}, "ground_state": {"method": "r²SCAN", "program": "dft", "energy_above_hull_meV_per_atom": 48, "band_gap_eV": 0.0, "band_gap_with_spin_orbit_eV": 0.0, "magnetic_order": "ferrimagnetic"}, "notes_on_the_results": {"notes": ["Neither spin has a gap at the Fermi level in HSE06.", "HSE06's result is from a start with a U on the d or f orbitals (but none in the result), which ends 2 meV per atom below the usual start, with no atom moved."]}, "run_times": {"this_property": ["HSE06 single point with band energies, 2 runs (16 atoms, 90 k-points, bands at 14 k-points, spin-polarised): 2.7 to 5.7 min each on 16 vCPUs.", "HSE06 single point (16 atoms, 90 k-points, spin-polarised): 2.2 min on 16 vCPUs (AMD EPYC).", "Together these used 2.8 vCPU-hours."]}}